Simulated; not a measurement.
{"formula": "La2Ir4AuSb3", "space_group": "P-4m2", "property": "optical response and colour of a metal", "method": {"name": "r²SCAN", "program": "dft", "known_error": "In our tests on 21 metals, its reflectance near 633 nm missed the measured one by 4 percentage points in the median, but by 19 to 28 in copper, TiN and AuAl₂, and in an earlier test by 38 in VN."}, "notes": ["The spectrum is that of independent particles, without local fields or spin–orbit coupling. The free electrons' damping isn't calculated, but taken as 0.1 eV. The transitions between bands are smeared by 0.1 eV, and their lifetimes, which would smooth peaks and dips, are left out.", "A reflectance is a flat surface's at normal incidence, and the colour is that of its mirror reflection in daylight. They and ε are means over polarisations. The film is free-standing and has that mean ε, and the sunlight is AM1.5G. The sphere is far smaller than the wavelength, and a value for a range is a mean over photon energy. The dip is the lowest clear local minimum from 390 to 750 nm, and its place is only rough.", "r²SCAN misplaces the f levels of La, so the transitions from or to them are unreliable.", "The lowest plasmon is taken as the first energy at which ε₁ rises through zero with an ε₂ under 2, or under 5 if that zero is sharp. The strongest peak of energy loss can lie far higher. Over 8 eV ε₁ often grazes zero, so the plasmon can be many eV wide, and another zero could have counted. Its energy hasn't been tested against measurement."], "structure": {"cell": {"a": 4.403, "c": 11.032}, "sites": [["La", "2g", 0, 0.5, 0.2606], ["Ir", "1a", 0, 0, 0], ["Ir", "1b", 0.5, 0.5, 0], ["Ir", "2g", 0, 0.5, 0.6379], ["Au", "1c", 0.5, 0.5, 0.5], ["Sb", "1d", 0, 0, 0.5], ["Sb", "2g", 0, 0.5, 0.8668]], "relaxed_in": "r²SCAN", "starting_structure": "a calculated one from the Alexandria database"}, "values": {"unscreened_plasma_energy_of_free_electrons_eV": 2.96, "least_unscreened_plasma_energy_over_polarisations_eV": 2.02, "polarisation_of_plasmon_and_onset": "across c", "lowest_plasmon_eV": 13.96, "interband_onset_eV": null, "reflectance_percent": {"450 nm": 48, "550 nm": 47, "633 nm": 46, "650 nm": 46}, "permittivity_at_633_nm": {"ε1": 5.8, "ε2": 16}, "dip_in_reflectance": {"wavelength_nm": 620, "reflectance_percent": 46}, "interband_ε2": {"0.5 eV": 31, "0.75 eV": 27, "1 eV": 33, "1.25 eV": 28, "1.5 eV": 22, "2 eV": 16, "3 eV": 12, "5 eV": 8.6}, "colour_CIELAB": {"L*": 74, "a*": -2, "b*": -1, "C*": 2}, "sunlight_absorbed_by_an_opaque_piece_percent": 49, "daylight_through_a_10_nm_film_percent": 26, "width_of_hyperbolic_range_eV": 0.0, "absorption_of_a_small_sphere_in_water_um2_per_um3": {"400 to 700 nm": 14, "700 to 1350 nm": 5.4}, "mean_interband_ε2_from_800_to_2500_nm": 29}, "ground_state": {"method": "r²SCAN", "program": "dft", "energy_above_hull_meV_per_atom": 64, "magnetic_order": "none"}, "notes_on_the_results": {"notes": ["The free electrons' plasma energy is 2.96 eV (3.3 across c and 2.0 along c). The plasmon is given for light polarised across c, where the crystal conducts best. That polarisation's ε₁ first rises through zero at 0.69 eV, but with an ε₂ of 25 that is too damped to count as a plasmon. The lowest zero that is sharp, or has little loss, is the plasmon at 13.96 eV.", "Up to 8 eV, the mean ε₂ of the transitions between bands has a local peak of 34 at 1.0 eV. For light polarised across c, the ε₂ of the transitions between bands is already over 1 at 0.3 eV, the lowest energy that is looked at, so no onset is given. A clear window, in which it stays under 1 just above the plasmon, is looked for only where the plasmon lies under 5 eV.", "The absorption of a small sphere of it in water has no strong, clear peak between 0.5 and 5 eV, but rises to 49 μm² per μm³ by 5 eV. The sphere's plasmon needs ε₁ near −3.5 and a small ε₂.", "From 5.41 eV to 6.35 eV, ε₁ is negative for one polarisation and positive for another, and that is the widest of several such stretches. But to count as hyperbolic it has to be larger in size than ε₂ in both, and no such range is 0.05 eV wide. Within that stretch it comes nearest at 5.69 eV, where ε is 0.62 + 8.1i across c and −0.67 + 8.6i along c."]}, "run_times": {"this_property": ["r²SCAN single point with independent-particle optics (10 atoms, 294 k-points, 147-point k-mesh for the optics, 184 bands, k·p interpolation between the k-points): 4.5 min on 4 vCPUs (Intel Xeon)."]}}